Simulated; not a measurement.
{"formula": "Rh2PtInB", "space_group": "P4/mmm", "property": "Bader charges", "method": {"name": "r²SCAN, with Bader's analysis of the density", "program": "our DFT code", "known_error": "In our tests on over 100 crystals, our DFT code's and VASP's mean charges of an element differed by 0.01 e in the median, and by about 0.3 e at most, in perchlorates, where our DFT code's match a calculation with all the electrons."}, "notes": ["A Bader charge is not an oxidation state: in a salt it's usually smaller, and in an alloy it also counts how the atoms share the space.", "Our own script averages the atoms' charges, and gives any maximum of the density on a bond between two like atoms of a non-metal or metalloid to those atoms.", "Electrons between the atoms, as in an electride, count as an atom's unless the density has a maximum there.", "The values leave out spin–orbit coupling."], "structure": {"cell": {"a": 4.142, "c": 4.147}, "sites": [["Rh", "2e", 0, 0.5, 0.5], ["Pt", "1a", 0, 0, 0], ["In", "1c", 0.5, 0.5, 0], ["B", "1b", 0, 0, 0.5]], "relaxed_in": "r²SCAN", "starting_structure": "a calculated one from the Alexandria database"}, "values": {"mean_charges_e": {"Rh": -0.25, "Pt": -0.58, "In": 0.94, "B": 0.13}, "mean_basin_volumes_Å3": {"Rh": 16.0, "Pt": 18.3, "In": 15.1, "B": 5.8}}, "ground_state": {"method": "r²SCAN", "program": "our DFT code", "energy_above_hull_meV_per_atom": 28, "magnetic_order": "none"}, "run_times": {"this_property": ["Our DFT code, r²SCAN single point with Bader charges (5 atoms, 1,152 k-points): 20 s on 4 vCPUs (AMD EPYC)."]}}